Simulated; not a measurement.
{"material": "amorphous SiO₂/largely crystalline HfO₂ with an oxide layer of 50% Ba and 50% Li", "family": "dipole layers between amorphous silica and largely crystalline hafnia", "design": {"dopant": "Li", "codopant": "Ba", "share": 50}, "added_cations_1e14_per_cm2": {"Ba": 3.63, "Li": 3.63}, "method": "Learned potentials made this structure. NEP89 quenched the two films, and PET-MAD relaxed them, and then, with every mass set to 25 u, melted the middle of the stack at 5000 K, held it at 3200 K for 4.5 ps, cooled it to 1400 K in 9 ps and then to 100 K, and relaxed it. r²SCAN at 500 eV (PAW, Γ point, dipole correction) then relaxed it for up to 12 steps, towards 0.12 eV/Å. Atoms tagged 0 stayed where the potentials put them, and those tagged 2 moved as one body. The undoped stacks' and crystalline oxides' values were calculated beforehand in the DFT code, with the same PAW files. A threshold shift is the vacuum step of a blank, which is the same stack with a layer of HfO₂, less this stack's.", "check_against_measurements": "This method missed its check: for six elements, differences between mean shifts were 0.32 V off, where 0.25 was allowed and predicting no change gives 0.44. That supports a large change's direction, and not its size. The other quantities are unchecked. No measured shift was compared for Ba. No measured shift was compared for Li.", "limits": "There is no silicon channel, gate metal or fixed charge, and the layer was put at the interface by hand. The potentials have no explicit long-range electrostatics. PET-MAD's energies favour large dipoles more than r²SCAN's do, so it probably exaggerates differences between layers. The slab's free faces can set its gap. The melt's height is fixed by an assumed volume for each oxide, which the added thickness mostly repeats.", "note": "This is one small glass. Its step scatters from glass to glass by 0.6 to 1.2 V, depending on the layer, so only the mean of many is a prediction. A state's shares are as the DFT code divides it among the atoms, and another division would give other shares.", "zero_of_the_shifts": "The blank only adds HfO₂ to HfO₂, which should shift nothing, yet its vacuum step lies 0.26 ± 0.05 V from that of the stack with no layer, for an unknown cause. So the zero of these shifts is unsure by about that much, and those from the blank were mostly more negative than the measured ones.", "threshold_shift_of_all_cells_V": {"mean": -1.158, "standard_error": 0.077, "cells": 126, "mean_from_the_stack_with_no_layer": -0.893}, "r2SCAN": {"vacuum_step_hafnia_less_silica_eV": 0.126, "slab_gap_eV": 3.735, "highest_filled_state_shares": {"O": 0.94, "Si": 0.0, "Hf": 0.04, "Ba": 0.01, "Li": 0.01}, "lowest_empty_state_shares": {"O": 0.64, "Si": 0.21, "Hf": 0.06, "Ba": 0.03, "Li": 0.05}, "threshold_shift_V": -1.153, "largest_force_left_eV_per_angstrom": 0.099, "dopants": {"Ba": {"effective_coordination_number": 4.74, "oxygen_bond_angstrom": 2.648, "share_of_its_oxygens_on_Si": 0.68, "share_of_its_oxygens_on_Hf": 0.47}, "Li": {"effective_coordination_number": 2.69, "oxygen_bond_angstrom": 1.9, "share_of_its_oxygens_on_Si": 0.82, "share_of_its_oxygens_on_Hf": 0.36}}, "Si_O_Si_bridges": 40, "oxygens_on_one_Si": 17, "O_O_bonds": 0}, "structure_from_the_learned_potentials": {"cell_angstrom": [10.5, 10.5, 29.0], "elements": "O Si O Si O O O O O O Si O Si O O O O Si O Si O O O Si O O Si O O O O Si Si Si O O Si O Si O O O O O O O Si Si Si O Si O Si Si O Si O O O O Si O Si Si O O O O O O Si O O Hf O O O O O O O Hf O O Hf O O Hf Hf Hf Hf O O O O O Hf O O O O O Hf O Hf Hf Hf O Hf O Hf Hf O O O Hf O Hf Hf O O O O Hf O O O O O O Hf O O Hf O O Hf O O Hf Hf O O O O Ba O Ba Li Ba Li O Li O Ba O O Li", "tags": "10001100010110110101101110011001111100011100111000100111100001000000010011211212221112221112221121211221212112211211211221221222211222112112221111111111111111", "positions_angstrom": [[1.411, 3.295, 10.409], [8.499, 0.38, 6.717], [6.005, 5.307, 8.31], [9.253, 5.872, 7.252], [5.489, 3.481, 14.415], [6.776, 3.816, 10.337], [2.183, 1.842, 8.498], [8.112, 10.235, 8.161], [0.698, 2.908, 6.578], [6.35, 8.794, 9.342], [9.8, 2.844, 7.425], [10.197, 6.18, 10.798], [1.063, 1.669, 9.774], [5.594, 0.103, 7.691], [2.907, 4.382, 14.572], [8.732, 1.139, 14.988], [1.512, 9.627, 8.167], [6.412, 7.934, 10.707], [10.091, 1.973, 8.761], [9.235, 7.246, 10.122], [4.136, 3.585, 10.001], [7.318, 10.379, 5.705], [6.374, 0.668, 10.29], [2.905, 3.781, 11.092], [6.499, 9.031, 11.901], [7.854, 5.862, 6.42], [1.434, 7.113, 6.403], [9.042, 10.284, 12.681], [2.856, 8.413, 10.089], [1.994, 0.681, 6.138], [9.397, 4.352, 7.791], [10.137, 10.002, 11.525], [8.392, 1.122, 13.388], [1.865, 3.388, 13.787], [0.736, 4.396, 16.237], [5.186, 6.903, 11.011], [5.011, 2.874, 6.502], [5.503, 6.865, 6.202], [4.252, 7.87, 6.21], [7.742, 7.014, 10.778], [0.962, 9.43, 12.287], [2.881, 2.924, 12.493], [9.069, 6.907, 8.516], [4.816, 9.271, 5.494], [9.643, 8.815, 10.485], [2.974, 5.396, 11.478], [4.514, 4.718, 14.608], [2.5, 8.381, 8.558], [2.096, 2.129, 6.894], [8.59, 2.023, 6.695], [4.043, 6.512, 12.109], [5.71, 4.23, 5.921], [5.738, 3.947, 9.186], [9.83, 5.265, 16.126], [4.697, 5.407, 16.056], [6.048, 0.094, 11.856], [6.765, 0.868, 13.097], [1.685, 7.072, 8.023], [0.053, 6.23, 6.284], [9.991, 10.393, 6.411], [1.025, 9.971, 6.637], [4.821, 5.779, 13.355], [6.66, 10.376, 8.873], [6.28, 5.552, 6.709], [3.852, 8.416, 7.677], [5.303, 1.534, 5.62], [3.381, 3.003, 6.468], [5.571, 2.79, 8.047], [1.128, 8.597, 5.808], [10.457, 0.955, 10.862], [5.718, 0.02, 6.068], [2.946, 6.941, 5.717], [1.316, 2.596, 19.582], [6.679, 1.314, 19.326], [6.49, 9.27, 21.686], [3.345, 8.104, 17.659], [6.64, 5.526, 17.916], [6.488, 4.023, 21.687], [1.124, 5.326, 19.819], [8.241, 3.697, 23.498], [8.24, 8.949, 23.499], [4.738, 5.138, 21.981], [1.088, 7.876, 19.291], [1.212, 0.152, 19.82], [10.055, 1.471, 19.331], [9.989, 9.272, 21.683], [1.247, 1.255, 23.446], [8.239, 10.386, 21.973], [1.479, 4.108, 18.256], [2.84, 1.241, 19.29], [10.12, 2.302, 16.0], [9.992, 1.297, 21.492], [4.741, 1.255, 23.445], [2.986, 4.024, 21.688], [9.62, 5.827, 17.674], [8.347, 7.899, 19.344], [4.74, 10.385, 21.974], [4.766, 0.376, 19.836], [1.237, 3.695, 23.506], [4.728, 8.074, 19.827], [10.05, 3.175, 18.024], [6.489, 6.548, 21.496], [2.989, 7.801, 23.077], [8.293, 5.337, 19.886], [2.989, 2.548, 23.073], [4.792, 4.553, 17.956], [9.99, 2.551, 23.074], [3.322, 3.054, 18.136], [2.821, 9.654, 11.601], [1.235, 8.948, 23.5], [1.239, 5.136, 21.98], [9.976, 6.799, 19.472], [0.646, 4.154, 13.112], [2.992, 1.301, 21.486], [6.242, 8.143, 17.714], [2.9, 7.051, 19.34], [4.735, 3.695, 23.501], [6.534, 6.97, 19.344], [4.758, 9.37, 18.243], [9.992, 4.02, 21.687], [8.232, 1.258, 23.443], [2.879, 5.584, 17.918], [1.245, 6.508, 23.45], [1.238, 10.388, 21.972], [6.311, 0.286, 17.628], [2.994, 6.551, 21.493], [2.988, 9.276, 21.691], [9.989, 6.547, 21.496], [8.241, 6.507, 23.451], [8.725, 3.99, 16.053], [8.105, 4.138, 18.263], [6.488, 1.298, 21.487], [4.74, 8.945, 23.499], [6.49, 7.799, 23.078], [3.407, 0.34, 17.614], [6.202, 3.013, 18.115], [9.99, 7.803, 23.075], [4.764, 5.436, 19.758], [10.133, 0.825, 17.348], [6.487, 2.55, 23.071], [8.241, 5.137, 21.978], [4.74, 6.505, 23.455], [4.475, 0.141, 12.169], [8.246, 2.618, 19.577], [1.298, 2.192, 14.767], [0.759, 6.687, 13.108], [2.333, 0.764, 10.521], [7.38, 4.534, 12.633], [3.85, 1.625, 9.452], [8.451, 9.278, 17.121], [0.227, 4.738, 9.832], [3.239, 7.796, 12.641], [10.399, 2.819, 12.023], [8.802, 2.501, 12.743], [4.92, 1.382, 15.65], [8.31, 0.156, 19.735], [9.67, 6.4, 15.047], [3.393, 6.714, 16.497]]}, "structure_after_r2SCAN": {"cell_angstrom": [10.5, 10.5, 29.0], "elements": "O Si O Si O O O O O O Si O Si O O O O Si O Si O O O Si O O Si O O O O Si Si Si O O Si O Si O O O O O O O Si Si Si O Si O Si Si O Si O O O O Si O Si Si O O O O O O Si O O Hf O O O O O O O Hf O O Hf O O Hf Hf Hf Hf O O O O O Hf O O O O O Hf O Hf Hf Hf O Hf O Hf Hf O O O Hf O Hf Hf O O O O Hf O O O O O O Hf O O Hf O O Hf O O Hf Hf O O O O Ba O Ba Li Ba Li O Li O Ba O O Li", "tags": "10001100010110110101101110011001111100011100111000100111100001000000010011211212221112221112221121211221212112211211211221221222211222112112221111111111111111", "positions_angstrom": [[1.417, 3.303, 10.354], [8.499, 0.38, 6.717], [6.005, 5.307, 8.31], [9.253, 5.872, 7.252], [5.701, 3.54, 14.149], [6.766, 3.822, 10.34], [2.183, 1.842, 8.498], [8.112, 10.235, 8.161], [0.698, 2.908, 6.578], [6.383, 8.794, 9.285], [9.8, 2.844, 7.425], [10.172, 6.132, 10.774], [1.08, 1.668, 9.761], [5.594, 0.103, 7.691], [3.096, 4.368, 14.416], [8.801, 1.17, 14.829], [1.512, 9.627, 8.167], [6.409, 7.941, 10.644], [10.091, 1.973, 8.761], [9.246, 7.237, 10.115], [4.13, 3.633, 9.896], [7.318, 10.379, 5.705], [6.328, 0.663, 10.274], [2.915, 3.833, 10.985], [6.419, 9.021, 11.858], [7.854, 5.862, 6.42], [1.434, 7.113, 6.403], [9.015, 10.27, 12.574], [2.842, 8.439, 10.088], [1.994, 0.681, 6.138], [9.397, 4.352, 7.791], [10.165, 9.988, 11.484], [8.41, 1.145, 13.256], [2.012, 3.407, 13.65], [0.84, 4.494, 15.822], [5.156, 6.93, 10.784], [5.011, 2.874, 6.502], [5.503, 6.865, 6.202], [4.252, 7.87, 6.21], [7.753, 7.054, 10.775], [0.978, 9.447, 12.287], [3.01, 2.955, 12.35], [9.069, 6.907, 8.516], [4.816, 9.271, 5.494], [9.71, 8.79, 10.443], [2.955, 5.457, 11.331], [4.693, 4.742, 14.348], [2.5, 8.381, 8.558], [2.096, 2.129, 6.894], [8.59, 2.023, 6.695], [4.075, 6.538, 11.929], [5.71, 4.23, 5.921], [5.738, 3.947, 9.186], [9.901, 5.307, 15.77], [4.935, 5.52, 15.726], [6.018, 0.098, 11.836], [6.786, 0.876, 13.03], [1.685, 7.072, 8.023], [0.053, 6.23, 6.284], [9.991, 10.393, 6.411], [1.025, 9.971, 6.637], [4.935, 5.769, 13.072], [6.66, 10.376, 8.873], [6.28, 5.552, 6.709], [3.852, 8.416, 7.677], [5.303, 1.534, 5.62], [3.381, 3.003, 6.468], [5.571, 2.79, 8.047], [1.128, 8.597, 5.808], [10.487, 0.934, 10.823], [5.718, 0.02, 6.068], [2.946, 6.941, 5.717], [1.51, 2.724, 19.198], [6.872, 1.404, 18.957], [6.694, 9.398, 21.303], [3.55, 8.19, 17.276], [6.818, 5.616, 17.572], [6.692, 4.151, 21.304], [1.331, 5.439, 19.423], [8.445, 3.825, 23.115], [8.444, 9.076, 23.116], [4.942, 5.265, 21.598], [1.281, 7.976, 18.88], [1.417, 0.276, 19.446], [10.254, 1.571, 18.982], [10.193, 9.399, 21.3], [1.451, 1.383, 23.063], [8.443, 10.514, 21.59], [1.658, 4.218, 17.863], [3.037, 1.367, 18.921], [10.254, 2.35, 15.715], [10.196, 1.424, 21.109], [4.945, 1.383, 23.062], [3.19, 4.152, 21.305], [9.782, 5.907, 17.297], [8.549, 8.004, 18.936], [4.945, 10.513, 21.591], [4.965, 0.49, 19.46], [1.441, 3.823, 23.123], [4.918, 8.186, 19.462], [10.228, 3.261, 17.658], [6.694, 6.675, 21.113], [3.193, 7.929, 22.695], [8.494, 5.453, 19.512], [3.193, 2.676, 22.69], [4.975, 4.648, 17.614], [10.194, 2.678, 22.691], [3.502, 3.146, 17.729], [2.832, 9.675, 11.611], [1.439, 9.076, 23.117], [1.443, 5.264, 21.598], [10.172, 6.907, 19.089], [0.776, 4.151, 12.978], [3.196, 1.429, 21.103], [6.422, 8.229, 17.334], [3.086, 7.137, 18.956], [4.939, 3.823, 23.119], [6.739, 7.08, 18.969], [4.949, 9.457, 17.886], [10.196, 4.148, 21.304], [8.436, 1.386, 23.06], [3.06, 5.677, 17.511], [1.45, 6.636, 23.067], [1.442, 10.515, 21.59], [6.488, 0.384, 17.257], [3.198, 6.679, 21.11], [3.192, 9.403, 21.308], [10.193, 6.675, 21.113], [8.445, 6.635, 23.068], [8.819, 4.025, 15.735], [8.26, 4.223, 17.928], [6.692, 1.426, 21.104], [4.945, 9.073, 23.116], [6.694, 7.927, 22.695], [3.573, 0.419, 17.266], [6.363, 3.109, 17.803], [10.194, 7.931, 22.692], [4.926, 5.549, 19.39], [10.349, 0.883, 17.023], [6.691, 2.678, 22.688], [8.445, 5.265, 21.595], [4.944, 6.632, 23.072], [4.462, 0.181, 12.21], [8.437, 2.714, 19.222], [1.478, 2.159, 14.564], [0.871, 6.698, 12.976], [2.357, 0.764, 10.511], [7.604, 4.67, 12.594], [3.864, 1.633, 9.464], [8.601, 9.394, 16.711], [0.193, 4.701, 9.796], [3.329, 7.813, 12.571], [10.481, 2.799, 11.965], [8.845, 2.497, 12.579], [4.995, 1.454, 15.36], [8.509, 0.258, 19.352], [9.609, 6.398, 14.667], [3.636, 6.82, 16.128]]}, "run_times": ["melt and quench of 2 cells with the learned potential PET-MAD, 64 runs (158 atoms): 1,966 to 4,964 s each on 4 vCPUs (AMD EPYC, Intel Xeon).", "r²SCAN relaxation, 126 runs (158 atoms): 101 to 1,729 s each on 16 vCPUs (AMD EPYC, Intel Xeon).", "HSE06 single point, 4 runs (158 atoms): 410 to 620 s each on 16 vCPUs (AMD EPYC)."]}